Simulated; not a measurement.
{"formula": "Mg3TeO6", "space_group": "R-3", "property": "Raman spectrum", "method": {"name": "harmonic modes at Γ, from force constants, Born charges and Raman tensors by perturbation theory in r²SCAN, with Placzek's formula for a powder's areas at 532 nm and 300 K, off resonance", "program": "The DFT code, with our own scripts for the modes, their symmetries and their areas", "known_error": "In our tests on 40 insulators, half of 110 measured Raman lines were met within 1.4%, and nine in ten within 7%; the line of largest area was the one that is measured strongest in 8 of 10 crystals (whose spectra we took from memory), and no efficiency was set against a measured one."}, "notes": ["Strongest means of largest area. Widths aren't calculated, and a narrow line may stand taller.", "Only a few kinds of bond are examined in naming a mode's motion, so it may also stretch others.", "The values leave out spin–orbit coupling.", "The remaining notes are on the crystal's structure and ground state.", "The gap in r²SCAN is typically 20 to 30% too narrow, by our tests."], "caution": "The crystal's structure or ground state is in some doubt; see the notes after the results.", "values": {"lines_allowed_by_symmetry": 18, "strongest_line_cm-1": 770, "strongest_line_percent_of_area": 42, "strongest_line_efficiency_1e-9_per_cm_per_sr": 140, "total_efficiency_1e-9_per_cm_per_sr": 350, "lines": [{"frequency_cm-1": 207, "symmetry": "Eg", "area_percent_of_strongest": 1, "kinetic_energy_and_motion": "O 56%, Mg 44%; stretches Mg–O"}, {"frequency_cm-1": 250, "symmetry": "Ag", "area_percent_of_strongest": 7, "kinetic_energy_and_motion": "O 63%, Mg 37%"}, {"frequency_cm-1": 261, "symmetry": "Ag", "area_percent_of_strongest": "<1", "kinetic_energy_and_motion": "O 52%, Mg 48%"}, {"frequency_cm-1": 265, "symmetry": "Eg", "area_percent_of_strongest": "<1", "kinetic_energy_and_motion": "O 97%"}, {"frequency_cm-1": 283, "symmetry": "Ag", "area_percent_of_strongest": 3, "kinetic_energy_and_motion": "Mg 63%, O 37%"}, {"frequency_cm-1": 287, "symmetry": "Eg", "area_percent_of_strongest": "<1", "kinetic_energy_and_motion": "Mg 69%, O 31%"}, {"frequency_cm-1": 315, "symmetry": "Ag", "area_percent_of_strongest": "<1", "kinetic_energy_and_motion": "O 51%, Mg 49%; stretches Mg–O"}, {"frequency_cm-1": 344, "symmetry": "Eg", "area_percent_of_strongest": 1, "kinetic_energy_and_motion": "Mg 85%, O 15%"}, {"frequency_cm-1": 376, "symmetry": "Eg", "area_percent_of_strongest": 4, "kinetic_energy_and_motion": "Mg 88%; stretches Mg–O"}, {"frequency_cm-1": 379, "symmetry": "Ag", "area_percent_of_strongest": "<1", "kinetic_energy_and_motion": "Mg 93%"}, {"frequency_cm-1": 450, "symmetry": "Eg", "area_percent_of_strongest": 2, "kinetic_energy_and_motion": "O 96%"}, {"frequency_cm-1": 464, "symmetry": "Ag", "area_percent_of_strongest": 14, "kinetic_energy_and_motion": "O 96%; stretches Mg–O"}, {"frequency_cm-1": 470, "symmetry": "Ag", "area_percent_of_strongest": 11, "kinetic_energy_and_motion": "O 97%"}, {"frequency_cm-1": 497, "symmetry": "Eg", "area_percent_of_strongest": 20, "kinetic_energy_and_motion": "O 95%; stretches Mg–O"}, {"frequency_cm-1": 681, "symmetry": "Eg", "area_percent_of_strongest": 15, "kinetic_energy_and_motion": "O 100%; stretches Te–O and Mg–O"}, {"frequency_cm-1": 728, "symmetry": "Eg", "area_percent_of_strongest": "<1", "kinetic_energy_and_motion": "O 99%; stretches Te–O"}, {"frequency_cm-1": 770, "symmetry": "Ag", "area_percent_of_strongest": 100, "kinetic_energy_and_motion": "O 98%; stretches Te–O and Mg–O"}, {"frequency_cm-1": 778, "symmetry": "Ag", "area_percent_of_strongest": 57, "kinetic_energy_and_motion": "O 98%; stretches Te–O and Mg–O"}], "optical_modes_by_where_symmetry_allows_them": {"Raman": "9Ag + 9Eg", "infrared": "10Au + 10Eu"}, "mean_electronic_permittivity": 3.12}, "structure": {"cell": {"a": 8.6, "c": 10.323}, "sites": [["Mg", "18f", 0.0404, 0.2654, 0.2111], ["Te", "3a", 0, 0, 0], ["Te", "3b", 0, 0, 0.5], ["O", "18f", 0.025, 0.1857, 0.8844], ["O", "18f", 0.0291, 0.2017, 0.4006]], "relaxed_in": "r²SCAN", "starting_structure": "a calculated one from the Materials Project"}, "ground_state": {"method": "r²SCAN", "program": "dft", "energy_above_hull_meV_per_atom": 0, "magnetic_order": "none"}, "notes_on_the_results": {"notes": ["In the vibration at 770 cm⁻¹, with the largest move of an atom taken as 0.1 Å, the first-order changes of length include +0.02 to +0.10 Å for Te–O (1.92 Å long) and −0.10 to +0.02 Å for Mg–O (2.02 to 2.27 Å long, and changing most at 2.02).", "For the three strongest lines, the sites with at least 15% of the kinetic energy are: O2 (95%) in the Ag line at 770 cm⁻¹; O1 (95%) in the Ag line at 778 cm⁻¹; O1 (60%) and O2 (35%) in the Eg line at 497 cm⁻¹. An element's sites are numbered in the structure's order.", "A separate calculation of its harmonic spectrum, by frozen waves, found no imaginary mode at its own wavevectors.", "The remaining notes are on the crystal's structure and ground state.", "Learned potentials relaxed some other structures of this formula and put them higher, and DFT didn't calculate them, so one may still be lower."]}, "run_times": {"this_property": ["r²SCAN DFPT Γ-point phonons, permittivity and Born charges with their ground state (20 atoms, 54 k-points, further k-points of its own for the field's response): 30 s on 16 vCPUs (AMD EPYC).", "r²SCAN DFPT Raman tensors and χ⁽²⁾ with their ground state (20 atoms, 3×3×3 k-mesh, 4×4×4 k-mesh for the density and further k-points of its own for the field's response): 72 s on 16 vCPUs (AMD EPYC).", "Together these used 27 vCPU-minutes."]}}